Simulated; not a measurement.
{"formula": "Ca2ScHfP4", "space_group": "P2/m", "property": "electric field gradients and quadrupole couplings", "method": {"name": "r²SCAN", "program": "dft", "known_error": "In our tests on 74 crystals, 83 quadrupole couplings of various elements lay typically 10% from the measured ones, and within 25% four times in five, though small ones can be far off."}, "notes": ["The gradients are for atoms at rest. Vzz is the tensor's principal value of largest size. A coupling is the size of eQVzz/h, for the isotope's tabulated quadrupole moment Q (Stone, IAEA, INDC(NDS)-0833, 2021). A site's number counts its element's sites in the structure's order.", "Spin–orbit coupling is left out, which can move the gradients at and beside Hf. In our tests it moved some heavy elements' by next to nothing, and Bi's in Bi₂Se₃ by over half."], "caution": "Some of these results are doubtful; see the notes after them.", "structure": {"cell": {"a": 6.685, "b": 3.854, "c": 6.953, "beta": 108.61}, "sites": [["Ca", "1a", 0, 0, 0], ["Ca", "1e", 0.5, 0.5, 0], ["Sc", "1f", 0, 0.5, 0.5], ["Hf", "1g", 0.5, 0, 0.5], ["P", "2m", 0.2445, 0, 0.7212], ["P", "2n", 0.2633, 0.5, 0.2791]], "relaxed_in": "r²SCAN", "starting_structure": "a calculated one from the Alexandria database"}, "values": {"sites": {"Ca1": {"Vzz_1e21_V_per_m2": -0.33, "asymmetry": 0.05, "isotope": "43Ca", "quadrupole_coupling_size_MHz": 0.322, "highest_NQR_line_MHz": 0.069}, "Ca2": {"Vzz_1e21_V_per_m2": -0.32, "asymmetry": 0.01, "isotope": "43Ca", "quadrupole_coupling_size_MHz": 0.315, "highest_NQR_line_MHz": 0.067}, "Sc": {"Vzz_1e21_V_per_m2": 0.38, "asymmetry": 0.95, "Vzz_axis": "at 74° to its shortest bond (to P)", "isotope": "45Sc", "quadrupole_coupling_size_MHz": 2.0, "highest_NQR_line_MHz": 0.388}, "Hf": {"Vzz_1e21_V_per_m2": -3.08, "asymmetry": 0.73, "isotope": "177Hf", "quadrupole_coupling_size_MHz": 251, "highest_NQR_line_MHz": 50.7}, "P1": {"Vzz_1e21_V_per_m2": -0.52, "asymmetry": 0.08}, "P2": {"Vzz_1e21_V_per_m2": -0.64, "asymmetry": 0.39}}}, "ground_state": {"method": "r²SCAN", "program": "dft", "energy_above_hull_meV_per_atom": 67, "magnetic_order": "none"}, "notes_on_the_results": {"notes": ["At Ca1, Ca2, Hf, P1 and P2, a coarser mesh of k-points may change the gradient by up to a quarter, or by 0.04 × 10²¹ V/m² where it is small.", "Where the asymmetry is near 1, Vzz's sign and axis say little."]}, "run_times": {"this_property": ["r²SCAN single point with electric field gradients, 2 runs (8 atoms): 15 s (1,120 k-points) and 33 s (2,420 k-points) on 16 vCPUs (AMD EPYC)."]}}